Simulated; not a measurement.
{"formula": "Ti3VMo", "space_group": "P2_1/m", "property": "plasma frequency and Fermi velocity", "method": {"name": "r²SCAN", "program": "The DFT code and BoltzTraP2 26.3.1", "known_error": "In our tests on 28 metals, its plasma frequencies missed the measured ones by 13% in the median and were mostly too high, most of all in the magnets Fe and FeSn, at 1.7 and 2.6 times the measured."}, "notes": ["BoltzTraP2 interpolated the bands from 10548 irreducible k-points. The sums over the Fermi surface are at 300 K, without spin–orbit coupling. The plasma frequency is Drude's, unscreened. All electrons are taken to have one mean free path λ, which isn't calculated. Correlations that make electrons heavier are left out.", "These are the figures of the magnetic order that is given, and can change much with that order.", "The remaining notes are on the crystal's structure and ground state.", "r²SCAN can give a metal moments that are too large, or that the real one lacks, and can choose the wrong order."], "values": {"plasma_frequency_eV": 2.17, "rms_fermi_velocity_1e5_m_per_s": 1.77, "resistivity_times_mean_free_path_1e-16_ohm_m2": 20.7, "lowest_plasma_frequency_eV": 2.02, "highest_plasma_frequency_eV": 2.33, "resistivity_times_mean_free_path_along_best_axis_1e-16_ohm_m2": 19.2, "resistivity_times_mean_free_path_along_worst_axis_1e-16_ohm_m2": 24.2}, "structure": {"cell": {"a": 5.297, "b": 4.487, "c": 6.967, "beta": 102.2}, "sites": [["Ti", "2e", 0.1673, 0.25, 0.0329], ["Ti", "2e", 0.323, 0.25, 0.4547], ["Ti", "2e", 0.7556, 0.25, 0.2524], ["V", "2e", 0.5739, 0.25, 0.841], ["Mo", "2e", 0.9416, 0.25, 0.6563]], "relaxed_in": "r²SCAN", "starting_structure": "a calculated one from the Alexandria database"}, "ground_state": {"method": "r²SCAN", "program": "dft", "energy_above_hull_meV_per_atom": 8, "magnetic_order": "antiferromagnetic"}, "notes_on_the_results": {"notes": ["The plasma frequency is 2.33 eV at 5° from [10−1], 2.14 along b and 2.02 at 10° from [101], with a root mean square of 2.17. On their own k-mesh, these sums have 0.92 states per eV and atom at the Fermi level.", "The resistivity times λ is 19.2 × 10⁻¹⁶ Ω m² at 18° from a, 19.4 along b and 24.2 at 18° from the normal to the ab plane, with a harmonic mean of 20.7."]}, "run_times": {"this_property": ["r²SCAN single point with band energies, 50 runs (20 atoms, 280 k-points, spin-polarised): from 53 s (bands at 77 k-points) to 2.6 min (bands at 320 k-points) on 16 vCPUs (AMD EPYC), summing to 85 min.", "BoltzTraP2, band interpolation and Boltzmann transport, 4 runs (20 atoms): from 8 s (30 bands, 77 irreducible k-points) to 15 s (36 bands, 1,410 irreducible k-points) on 4 vCPUs (Intel Xeon), summing to 42 s.", "BoltzTraP2, band interpolation and Boltzmann transport, 2 runs (20 atoms, 36 bands): 47 s (3,752 irreducible k-points) and 8.5 min (10,548 irreducible k-points) on 32 vCPUs.", "Together these used 28 vCPU-hours."]}}